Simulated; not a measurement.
{"formula": "Y6CSe3S2", "space_group": "C2/m", "property": "orbital make-up of the electronic states", "method": {"name": "r²SCAN, with Löwdin's projections of the states", "program": "our DFT code", "known_error": "In our tests on 61 crystals, our DFT code and VASP agreed within 0.05 eV on a centre and 1 point on a share nine times in ten, but another choice of orbitals often changes a share by 10 to 60% of itself, and typically moves a centre by 0.1 eV, or by 0.3 for an early metal's d and 0.7 for a metal's p."}, "notes": ["Our DFT code projects the states on free atoms' orbitals, made orthogonal by Löwdin's method, and our own script averages over energy, so counts and shares are approximate.", "A shell's centre is the mean energy of the middle 80% of its filled states, over all its element's atoms, and its marks are the means around their 10% and 90% points. Its count includes its share of the bonds, so a formally empty shell has one too.", "Energies are from the Fermi level, and states are counted down to −17 eV. A shell may have gaps between its marks, so its centre is a mean and needn't be a level. Weight in a distant band can pull a mark far out, and the centre too.", "Densities of states are of both spins, and are converged to about 5%, except beside narrow peaks and in dips. Those at the Fermi level are averaged over about 0.1 eV, so beside a steep edge they take in its tail.", "The rest of the states lies in shells that aren't named, such as most elements' outer s, or in no orbital, as between the atoms. Most metals' empty p shells aren't projected on, so their neighbours' counts and shares take in part of that weight.", "The d shell of Y is wide enough to take in part of the neighbours' states, so its weight in the filled states and at the Fermi level can be too high.", "These states are calculated without spin–orbit coupling, which would split Se 4p."], "structure": {"cell": {"a": 6.796, "b": 11.758, "c": 6.935, "beta": 109.03}, "sites": [["Y", "4i", 0.2337, 0, 0.781], ["Y", "8j", 0.2253, 0.1537, 0.2155], ["C", "2a", 0, 0, 0], ["Se", "2d", 0, 0.5, 0.5], ["Se", "4h", 0, 0.1725, 0.5], ["S", "4g", 0, 0.3339, 0]], "relaxed_in": "r²SCAN", "starting_structure": "a calculated one from the Alexandria database"}, "values": {"filled_shells": {"Y 4d": {"electrons_per_atom": 2.1, "centre_eV": null, "lower_mark_eV": null, "upper_mark_eV": -0.4}, "C 2p": {"electrons_per_atom": 3.4, "centre_eV": -2.65, "lower_mark_eV": -3.1, "upper_mark_eV": -2.5}, "Se 4p": {"electrons_per_atom": 4.7, "centre_eV": -4.67, "lower_mark_eV": -6.0, "upper_mark_eV": -3.5}, "S 3p": {"electrons_per_atom": 4.6, "centre_eV": -5.51, "lower_mark_eV": -6.4, "upper_mark_eV": -4.3}}, "states_at_the_fermi_level_per_eV_per_atom": 0.33, "mean_states_per_eV_per_atom_in_ranges_from_the_fermi_level": {"−1.5 to 0 eV": 0.22, "−0.3 to 0 eV": 0.35, "0 to 0.3 eV": 0.35, "0 to 1.5 eV": 0.44}, "shares_at_the_fermi_level_percent": {"Y 4d": 85, "Se 4p": 5, "S 3p": 2, "C 2p": 2, "the rest": 6}, "states_at_the_fermi_level_per_eV_per_atom_of_its_element": {"Y 4d": 0.56, "C 2p": 0.07, "Se 4p": 0.069, "S 3p": 0.046}}, "ground_state": {"method": "r²SCAN", "program": "our DFT code", "energy_above_hull_meV_per_atom": 0, "magnetic_order": "none"}, "notes_on_the_results": {"notes": ["Part of Y 4d lies far down, among the s bands, which pull its lower mark down to −10.8 eV, and can pull its centre too, which comes out at −3.80 eV, so neither is given as a value.", "Within 1.5 eV of the Fermi level the density of states, per eV and atom and averaged over about 0.1 eV, is highest (0.72) at the upper end of that range. Within 1.5 eV of the Fermi level it is lowest (0.050) at the lower end of that range."]}, "run_times": {"this_property": ["Our DFT code, r²SCAN single point with density of states (12 atoms, 294 k-points, 1,440-point k-mesh for the density of states): 47 s on 16 vCPUs (AMD EPYC)."]}}